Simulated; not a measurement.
{"film": "Cu", "face": "Cu(111)", "precursor": "[Cu(iPr-amd)]2", "co_reactants": ["HCHO"], "abbreviations": {"HiPr-amd": "N,N'-diisopropylacetamidine, C8H18N2", "iPr-amd": "N,N'-diisopropylacetamidinate, C8H17N2"}, "about": "A calculated cycle of thermal atomic layer deposition (ALD), in growth on one face of the film itself, so it says nothing of nucleation on another material. Its values are calculated, and use a measurement only where they say so. The precursor and the process may never have been tried, and volatility wasn't calculated. * marks an adsorbed species, (g) a gas and (s) a solid. Formulas show which atoms are joined, and no multiple bonds.", "caveat": "In rev-vdW-DF2's tests of this slab with Cl, CO and an adatom, a finer k-mesh than the energies' moved an energy of adsorption by up to 0.02 eV (1.4%), a wider cell (where the site was the same) by 0.03 eV (2.2%), and more held layers by 0.04 eV (3.0%), where the percentages are of those energies' mean size.", "series": ["Thermal ALD on Cu(111) with HCHO, in which the metal's precursor changes", "Thermal ALD on Cu(111) from [Cu(iPr-amd)]2, in which the co-reactant changes", "Thermal ALD from [Cu(iPr-amd)]2 and HCHO, in which the film or its face changes"], "conditions": "[Cu(iPr-amd)]2 at 10 Pa for 2 s, then HCHO at 100 Pa for 10 s, each followed by 5 s in vacuum. Single Cu(iPr-amd) units are in equilibrium with larger molecules, which are taken to land as such units with no barrier.", "method": {"slab": "The slab was cut from the crystal at rev-vdW-DF2's lattice (a = 3.608 Å), and is 6.2 Å thick, with its lowest 50% of atoms held.", "dft": "Plane-wave PAW DFT in our DFT code. Each adsorbed fragment and each step was calculated alone on a slab about 11 to 14 Å wide. Learned potentials proposed poses and paths, and rev-vdW-DF2 gave the structures and the adsorbates' harmonic vibrations. r²SCAN+rVV10, optB88-vdW and RPBE are single points on those. optB88-vdW is close kin to rev-vdW-DF2, so their agreement shows little. RPBE has no dispersion, and can leave a molecule unbound on those structures, which acts as a false barrier to its landing, so its kinetics means little for bulky precursors.", "network": "The steps were listed by rule: the loss of each ligand, the scissions of small fragments, chosen transfers of H and of ligands, and the ways to volatile products. A step outside that list may be faster. A metal complex or silane that any of our cycles doses is taken only in the pose in which it lands, even where a step makes it on the face. Some have a form that is lower by 0.2 to about 2 eV, so such a step can be far too slow. A larger ligand breaks down only by the one or two routes that a rough search with the learned potential PET-MAD found easiest, and takes H in one order. That choice matters: for one Ru precursor, adding other cycles' carbon fragments cut the growth 7 to 600 times, and the precursor's own deposition thousands of times.", "rates": "Harmonic transition-state theory, on the adsorbates' own modes less a saddle's lowest, with those under 50 cm⁻¹ raised to that, and ideal gases with their full entropy. There's no tunnelling, and equivalent paths count once. Diffusion and a molecule's landing in its adsorbed state are assumed to have no barrier. An atom joins or leaves a solid, with no barrier, as a bare adatom. On a flat face a lone one usually lies well above the solid, so the last ligand may leave more easily at a real step or island. A metal atom can also do so with one of the face's O, as at a kink, and in a further run with one halogen. Either can give etching, which may or may not be real. Where DFT's layers of a compound film's own elements, or of Al or Zn, gather into islands, atoms also pass straight between those and the solids, which can speed etching as well as growth, though a step's values are a lone adatom's. Other atoms first have to leave theirs.", "simulation": "Our own mean-field rate equations, with 15 sites a nm² and nothing fitted to measurements, ran from the clean face for up to 100 cycles. Residues can go on building up for thousands, so even a growth that isn't marked as still changing may later fall, or stop. By-products never return, one with a metal, Si or B but no C or H leaves no faster than its vapour pressure in that functional allows (where it isn't also a reactant, and the calculated solids and 100 Pa of O2 can make it up; RPBE's is often many powers of ten above the others', and can give false etching), and the face keeps its structure. In a cycle, residues stay on top and block the face, and a solid that their chemical potentials favour is only noted. The precursor was also run by itself, on the steps that all its cycles on this face share, and once more with its metal's carbides, nitrides, oxides and phosphides free to grow and one atomic layer of the film within reach. Any carbon of its own can also become graphite, with no barrier, in a third such run, and in no other. In those three its own O, and its N except on a nitride, are crowded as its other fragments are. No other solid has a surface of its own, so the model can miss the growth of an oxide that ends a real window. The cycles ended sooner only where they repeated exactly, or were very slow to integrate. Any others are marked as still changing if their deposit varied by over 5% plus 0.005 atoms a nm² in the last 30, unless they swing. A swing's mean can depend on the time steps. Bare foreign adatoms that are under 1e-20 a site name no solid, unless the face also holds islands of them, or bare carbon chains.", "crowding": "A fragment's binding weakens as in DFT's layers of it, or of one with the same two or more atoms other than H, and steeply beyond the densest, which a small cell can make too sharp for a large ligand. Any other, and NH3, is raised by the layer's spreading pressure times its van der Waals footprint, and if it's volatile by at most its binding. Any attraction in DFT's layers is left out, unless single atoms gather into islands. A gas with a calculated vapour pressure counts as volatile above 1e-4 Pa, a sharp switch that can itself start or stop the growth. Only this cycle's own layers lend their curves, so another cycle on this face may crowd the same fragment differently. A molecule that may lie on top of the layer takes almost no room, so one that evaporates slowly can pile up past a layer. A metal complex's saddle is raised as its reactants are, and any other by the mean of its two sides. There are no hydrogen bonds between unlike species, so NH3 and H2O are hindered too much. In 5678 of our rev-vdW-DF2 calculations of a fragment or a saddle in a layer of another, made after this rule was chosen, the mean rise was 0.52 eV, and 0.80 eV by this rule, whose mean error was 0.50 eV (77% of the rises' mean size). 40% of those layers were of O, CO, Cl or F, and 75% on pure metals. A full layer can jam, since a step's products need their whole size in it, which can give a false lack of growth. Growth can be very sensitive to those sizes: making one residue 7% smaller cut one cycle's a hundredfold, and giving fragments that differ only in H their own sizes, in place of one, moved some onsets by over 200 K, in several functionals alike. The model also assumes that H crowds only H, that bare metal atoms crowd only each other, that a co-reactant's own O, N, halogen, Si, B, Al or Zn species crowd only each other (but for O beside a halide or oxide precursor), and that all the rest crowd each other. In DFT's layers those groups do crowd each other. The assumption stands in for a real layer's defects and for reactions on top of it, so the groups' amounts can add up to more than a real face holds. One further run has a single group. Where a layer was calculated in two cells, and its lone fragment binds more strongly in the wider one than in the narrower, that gain is left out, as is any smaller repulsion."}, "checks_against_measurements": ["This model missed our pass mark against published processes (70% of each outcome right, and temperatures within 50 K, better than guessing their median and 75% in order). So did an earlier version, whose cases guided its changes. It ran at its own doses, on flat faces, and is fitted to no case, but wasn't built blind to any. Growth counted, self-limited or not, at any temperature that the paper tried, unless one foreign solid stayed favoured. The figures are rev-vdW-DF2's. Its new cases are too few for a pass. Of 6 processes that grew the metal, it grew it in 3, but all of those are just old cases with one more dose. In 6 that grew an oxide or a nitride, it grew no metal, but nothing else either. For 7 precursors, its temperatures of decomposition were a mean 219 K from the published ones (42% of the absolute temperature; +162 K with its sign), or 120 K (23%; +40 K) if their carbon can become graphite, against 85 K for guessing their median. Many of the published ones are only upper bounds, and one is disputed. On the old cases, which are no test of the changes, it grew the metal in 19 of the 24 that did (RPBE in 4, and rev-vdW-DF2 in 2 if every adsorbate crowds every other), and wrongly in 3 of the 11 that didn't. It was off by 78 K (16%; +58 K) in 18 lowest reported temperatures of growth, against 47 K for guessing, and by 267 K (50%; +255 K) in 8 of decomposition, or 126 K (24%; +37 K) with graphite, against 86 K. Temperatures outside 50 to 650 °C count as those ends, and without graphite 9 of the 15 precursors didn't decompose below 650 °C. Most of the processes that grew the metal burn the ligands of Ru, Rh or Ir, and none confirms the model's growth from a chloride, or of a silicide or an aluminide.", "The model also missed our pass mark on published processes for Co, Cu, Ni, Pt, W and four nitrides, with no silicide or aluminide among them. They were listed beforehand, but the model was then changed after runs on closely related cycles, and a few weren't calculated. In rev-vdW-DF2 it grew the metal in 13 of 15 that did (7 if every adsorbate crowds every other, and 4 in RPBE), though two of those were only a Cu precursor's own decomposition. The count stayed at 13 until more of nitrogen's steps were added, which made it 14, but that came after these results had been seen, so the gain is no test. It grew the metal in just 2 of 12 more that had been set aside as poorer tests. It grew a conducting nitride in 2 of 10 that did, and only from 450 °C. Of 28 that gave an oxide, another nitride or nothing, it wrongly grew the conductor in 11 (4 with that crowding), and nothing in 14. With O₂ or O₃ as the only co-reactant, all 12 processes of Co, Cu, Ni and W really gave oxides, but it gave the metal in 7. It was off by a mean 122 K (23% of the absolute temperature; +89 K with its sign) in 11 lowest reported temperatures of growth, most of all on the nitrides, against 79 K for guessing their median. In 11 temperatures of decomposition, many only bounds and none on Cu or Ni, it was off by 264 K (51%; +264 K), or 135 K (26%; +84 K) with graphite, against 66 K. Those figures count as 650 °C the 2 that didn't grow below that, and the 7 that didn't decompose (1 with graphite).", "Against the tabulated enthalpies of 26 whole reactions of 12 precursors (halides, carbonyls and RuO₄), for each molecule of precursor, the mean absolute error was 1.57 eV (47% of the mean size) in rev-vdW-DF2, 1.59 (47%) in r²SCAN+rVV10, 1.94 (57%) in optB88-vdW and 1.76 (52%) in RPBE. Every one was too far uphill in every method, so the methods' spread doesn't show this error. VASP repeated three of them in all but RPBE, and was a further 0.05 to 0.36 eV uphill (2% to 13% of the error). In rev-vdW-DF2, 93 differences between them of over 0.3 eV (5.1 on average) were 15% off, and 95% had the right sign. So rev-vdW-DF2 missed our pass mark (0.5 eV and 15%). For 3 that burn two precursors' ligands, the mean absolute error was 5.53 eV (8.9% of the mean size) in rev-vdW-DF2, 4.46 (7.1%) in r²SCAN+rVV10, 5.67 (9.1%) in optB88-vdW and 4.88 (7.8%) in RPBE. So rev-vdW-DF2 missed our pass mark (the same).", "Against 15 barriers of small molecules on Ru, Rh, Ir and NiAl, derived from measurements (three are those of functionals that match molecular beams, one of them RPBE), the mean absolute error was 0.41 eV (46% of the mean size) in rev-vdW-DF2, 0.50 (55%) in r²SCAN+rVV10, 0.35 (39%) in optB88-vdW and 0.16 (18%) in RPBE. On average rev-vdW-DF2 put the 7 from the gas 0.56 eV (77%) too low, the 5 splittings on the surface 0.29 eV (31%) too low and the 3 recombinations 0.28 eV (22%) too high. In rev-vdW-DF2, 29 differences between them of over 0.2 eV (0.87 on average) were 58% off, and 86% had the right sign. So rev-vdW-DF2 missed our pass mark (0.2 eV and 25%, with differences under 50% off and 85% right in sign). RPBE met it. Trends between faces are barely tested. No measured case had a halogen, a precursor or a large ligand, or was on Mo or a silicide.", "Against 9 binding energies of H, O and small molecules on Ru, Rh and Ir, derived from measurements, the mean absolute error was 0.33 eV (29% of the mean size) in rev-vdW-DF2, 0.49 (43%) in r²SCAN+rVV10, 0.33 (29%) in optB88-vdW and 0.29 (25%) in RPBE. In rev-vdW-DF2, all of them were too strong. RPBE's error is mostly that of NH₃ and two alkanes, which it binds too weakly or not at all. In rev-vdW-DF2, 7 differences between them of over 0.2 eV (0.61 on average) were 25% off, and 100% had the right sign. So rev-vdW-DF2 missed our pass mark (0.2 eV and 25%, with differences under 50% off and 85% right in sign). Trends between faces are barely tested. No measured case had a halogen, a precursor or a large ligand, or was on Mo or a compound."], "this_network": {"fragments": 91, "steps": {"with a saddle": 140, "with an estimated top": 1}, "layers": 17}, "how_steps_are_given": "Each functional's list is the reaction energy and the barrier (electronic, in eV), and log10 of the rate constant per second at 200, 300 and 400 °C. All are for the bare face, and count from reactants that lie apart, so crowding changes them. A rate is the constant times each reactant's coverage, and a landing's is for one site at its dose's pressure. The bonds and the prefactor are rev-vdW-DF2's, and the prefactor goes with the electronic barrier at 300 °C. The lists of fastest steps rank only scissions, chosen transfers and desorption, and not additions or most other reverse steps, which may be faster.", "cycle": {"simulation": "rev-vdW-DF2's at 50 °C", "outcome": "unlimited growth", "its last cycle's balance for each Cu atom, to two figures, without traces but with side reactions, which an endless supply of gas can make huge": "0.5 [Cu(iPr-amd)]2(g) → Cu(s) + 0.5 HiPr-amd(g) + 0.5 CH3CH(CH3)NC(CH3)NC(CH3)CH3(g)", "route": "One closed route along that cycle's net flows, for one unit of Cu. Others run beside it, so its net reaction needn't be the balance. On balance this route takes up no HCHO.", "net": {"reaction": "1/2 [Cu(iPr-amd)]2(g) → Cu(s) + 1/2 HiPr-amd(g) + 1/2 CH3CH(CH3)NC(CH3)NC(CH3)CH3(g)", "electronic energy, and free energy at 200, 300 and 400 °C with each gas at 1 bar, in eV": {"rev-vdW-DF2": [-0.09, -0.66, -0.77, -0.88], "r²SCAN+rVV10": [-0.15, -0.72, -0.83, -0.95], "optB88-vdW": [-0.02, -0.59, -0.7, -0.81], "RPBE": [-0.32, -0.89, -1.0, -1.11]}, "agreement": "The functionals agree on the sign at 300 °C, where they differ by up to 0.30 eV, or 36% of its mean size.", "by_other_methods": {"about": "Enthalpy at 298 K, partly from measurement. The gases and the solid's free atoms are in each method, in Gaussians, with rev-vdW-DF2's vibrations. The atoms condense by their elements' measured enthalpies of sublimation (CRC Handbook, 2000), and a compound forms from its elements in rev-vdW-DF2. It has no spin–orbit coupling, whose lowering of a heavy atom would put deposition further downhill. No rate or simulation uses it. Against the tabulated enthalpies of 12 reductions of gaseous halides and oxides by H₂, the mean absolute error was 0.46 eV (20% of the mean size) in ωB97M-V, 0.55 (23%) in ωB97M(2) and 0.35 (15%) in CCSD(T). So ωB97M-V missed our pass mark (0.5 eV and 15%). On the 26 reactions by which the slabs' methods were checked, the mean absolute error was 0.72 eV (21% of the mean size) in ωB97M-V, 0.85 (25%) in ωB97M(2) and 0.32 (9.4%) in CCSD(T). On the 3 that burn ligands, the mean absolute error was 1.68 eV (2.7% of the mean size) in ωB97M-V, 1.68 (2.7%) in ωB97M(2) and 0.32 (2.1%) in CCSD(T) (on the 1 that gave a value). No scored case had Rh or Ir.", "enthalpy_at_25_°C_eV": {"ωB97M-V": -0.06, "ωB97M(2)": 0.32}}}, "doses": [{"dose": "[Cu(iPr-amd)]2", "sum": "1/2 [Cu(iPr-amd)]2(g) → Cu(s) + 1/2 HiPr-amd(g) + 1/2 CH3CH(CH3)NC(CH3)NC(CH3)CH3(g)", "steps": [{"step": "[Cu(iPr-amd)]2(g) → 2 Cu(iPr-amd)*", "times": "1/2", "rev-vdW-DF2": [-1.48, 0.0, 3.6, 3.6, 3.5], "r²SCAN+rVV10": [-2.2, 0.0, 3.6, 3.6, 3.5], "optB88-vdW": [-1.76, 0.0, 3.6, 3.6, 3.5], "RPBE": [1.19, 1.19, -14.8, -12.5, -10.8]}, {"step": "Cu(iPr-amd)* → Cu* + iPr-amd*", "rev-vdW-DF2": [0.18, 0.39, 8.2, 8.9, 9.4], "r²SCAN+rVV10": [0.2, 0.37, 8.4, 9.0, 9.5], "optB88-vdW": [0.2, 0.4, 8.0, 8.8, 9.3], "RPBE": [0.36, 0.73, 4.5, 5.8, 6.8], "bonds_at_the_saddle": "Cu–N 3.59 Å", "log10_prefactor": 12.3}, {"step": "iPr-amd* → CH3CH(CH3)NC(CH3)NC(CH3)CH3* + H*", "times": "1/2", "rev-vdW-DF2": [0.65, 1.07, 3.3, 5.0, 6.3], "r²SCAN+rVV10": [0.49, 1.08, 3.2, 5.0, 6.2], "optB88-vdW": [0.74, 1.12, 2.8, 4.6, 5.9], "RPBE": [0.98, 1.2, 2.0, 3.9, 5.3], "bonds_at_the_saddle": "C–H 1.86 Å", "log10_prefactor": 14.5}, {"step": "iPr-amd* + H* → HiPr-amd*", "times": "1/2", "rev-vdW-DF2": [-0.19, 0.75, 5.6, 7.0, 8.0], "r²SCAN+rVV10": [0.04, 0.89, 4.2, 5.8, 7.0], "optB88-vdW": [-0.23, 0.8, 5.2, 6.6, 7.7], "RPBE": [-0.55, 0.78, 5.4, 6.8, 7.8], "bonds_at_the_saddle": "N–H 1.54 Å", "log10_prefactor": 13.6}, {"step": "HiPr-amd* → HiPr-amd(g)", "times": "1/2", "rev-vdW-DF2": [1.07, 1.07, 7.7, 9.5, 10.8], "r²SCAN+rVV10": [1.36, 1.36, 4.6, 6.9, 8.6], "optB88-vdW": [1.24, 1.24, 5.8, 8.0, 9.5], "RPBE": [-0.47, 0.0, 13.0, 13.1, 13.1], "log10_prefactor": 18.9}, {"step": "CH3CH(CH3)NC(CH3)NC(CH3)CH3* → CH3CH(CH3)NC(CH3)NC(CH3)CH3(g)", "times": "1/2", "rev-vdW-DF2": [1.03, 1.03, 9.4, 11.2, 12.4], "r²SCAN+rVV10": [1.54, 1.54, 3.9, 6.7, 8.6], "optB88-vdW": [1.11, 1.11, 8.5, 10.5, 11.8], "RPBE": [-1.11, 0.0, 13.0, 13.1, 13.1], "log10_prefactor": 20.2}, {"step": "Cu* → Cu(s)", "reaction_energy_eV": {"rev-vdW-DF2": -0.81, "r²SCAN+rVV10": -0.97, "optB88-vdW": -0.76, "RPBE": -0.7}}]}]}, "competing_reactions": {"fastest_steps_of_each_reactant_and_ligand": {"Cu(iPr-amd)*": [{"step": "Cu(iPr-amd)* → Cu* + iPr-amd*", "values": "as above"}, {"step": "Cu(iPr-amd)* → Cu(CH3CH(CH3)NC(CH3)NC(CH3)CH3)* + H*", "rev-vdW-DF2": [-0.06, 0.79, 6.9, 8.1, 8.9], "r²SCAN+rVV10": [-0.04, 0.82, 6.5, 7.8, 8.6], "optB88-vdW": [-0.01, 0.83, 6.4, 7.6, 8.5], "RPBE": [-0.53, 0.73, 7.5, 8.6, 9.3], "bonds_at_the_saddle": "C–H 1.62 Å", "log10_prefactor": 15.0}, {"step": "Cu(iPr-amd)* + H* → Cu* + HiPr-amd*", "note": "Its top is the highest of several saddles.", "rev-vdW-DF2": [-0.01, 0.77, 5.3, 6.7, 7.6], "r²SCAN+rVV10": [0.24, 0.88, 4.1, 5.6, 6.8], "optB88-vdW": [-0.03, 0.81, 4.8, 6.3, 7.3], "RPBE": [-0.19, 0.99, 2.9, 4.7, 6.0], "bonds_at_the_saddle": "Cu–N 1.99 Å, N–H 1.62 Å", "log10_prefactor": 13.4}, {"step": "Cu(iPr-amd)* → Cu(iPr-amd)(g)", "rev-vdW-DF2": [2.94, 2.94, -11.4, -6.1, -2.4], "r²SCAN+rVV10": [3.56, 3.56, -18.1, -11.6, -7.1], "optB88-vdW": [3.12, 3.12, -13.3, -7.7, -3.8], "RPBE": [1.17, 1.17, 7.4, 9.4, 10.8], "log10_prefactor": 19.7}], "HCHO*": [{"step": "HCHO* → HCHO(g)", "rev-vdW-DF2": [0.29, 0.29, 13.0, 13.1, 13.1], "r²SCAN+rVV10": [0.6, 0.6, 10.8, 11.7, 12.4], "optB88-vdW": [0.3, 0.3, 13.0, 13.1, 13.1], "RPBE": [-0.42, 0.0, 13.0, 13.1, 13.1], "log10_prefactor": 15.7}, {"step": "HCHO* → HCO* + H*", "rev-vdW-DF2": [0.26, 0.75, 6.8, 7.9, 8.7], "r²SCAN+rVV10": [0.2, 0.76, 6.7, 7.8, 8.7], "optB88-vdW": [0.29, 0.81, 6.1, 7.4, 8.3], "RPBE": [0.2, 0.72, 7.1, 8.2, 9.0], "bonds_at_the_saddle": "C–H 1.57 Å", "log10_prefactor": 14.5}, {"step": "HCHO* → CH2* + O*", "rev-vdW-DF2": [0.45, 1.27, -0.3, 1.9, 3.5], "r²SCAN+rVV10": [0.2, 1.19, 0.5, 2.6, 4.1], "optB88-vdW": [0.48, 1.29, -0.5, 1.8, 3.4], "RPBE": [0.58, 1.37, -1.4, 1.0, 2.7], "bonds_at_the_saddle": "C–O 2.01 Å", "log10_prefactor": 13.1}], "iPr-amd*": [{"step": "iPr-amd* → CH3CH(CH3)NC(CH3)NC(CH3)CH3* + H*", "values": "as above"}]}, "the_precursor_alone": {"about": "One dose and purge of the precursor on the clean face at 400 °C, in rev-vdW-DF2's simulation.", "gases_given_off_less_taken_up_per_nm2": {"CH3CH(CH3)NC(CH3)NC(CH3)CH3(g)": 18000, "[Cu(iPr-amd)]2(g)": -10000, "H2(g)": 7600, "HiPr-amd(g)": 2800, "CH3CN(g)": 0.072, "CH3CCH(g)": 0.026, "CH4(g)": 0.018}, "left_on_each_nm2": {}, "one_of_its_routes": "[Cu(iPr-amd)]2(g) → 2 Cu(s) + 2 CH3CH(CH3)NC(CH3)NC(CH3)CH3(g) + H2(g)", "steps": [{"step": "[Cu(iPr-amd)]2(g) → 2 Cu(iPr-amd)*", "values": "as above"}, {"step": "Cu(iPr-amd)* → Cu* + iPr-amd*", "times": "2", "values": "as above"}, {"step": "iPr-amd* → CH3CH(CH3)NC(CH3)NC(CH3)CH3* + H*", "times": "2", "values": "as above"}, {"step": "CH3CH(CH3)NC(CH3)NC(CH3)CH3* → CH3CH(CH3)NC(CH3)NC(CH3)CH3(g)", "times": "2", "values": "as above"}, {"step": "2 H* → H2*", "rev-vdW-DF2": [0.37, 0.91, 4.5, 6.2, 7.4], "r²SCAN+rVV10": [0.67, 1.01, 3.6, 5.4, 6.7], "optB88-vdW": [0.27, 0.94, 4.3, 6.0, 7.2], "RPBE": [0.19, 0.94, 4.3, 6.0, 7.2], "bonds_at_the_saddle": "H–H 1.00 Å", "log10_prefactor": 14.2}, {"step": "H2* → H2(g)", "rev-vdW-DF2": [0.04, 0.04, 11.2, 11.1, 11.0], "r²SCAN+rVV10": [0.05, 0.05, 11.1, 11.1, 11.0], "optB88-vdW": [0.05, 0.05, 11.1, 11.0, 11.0], "RPBE": [-0.02, 0.0, 11.9, 11.6, 11.5], "log10_prefactor": 11.4}, {"step": "Cu* → Cu(s)", "times": "2", "values": "as above"}]}, "by_thermodynamics": {"about": "Each reactant's most favourable overall reaction by itself or with the film, whatever its rate, among the calculated solids and this network's gases, by rev-vdW-DF2's free energy at 300 °C.", "[Cu(iPr-amd)]2": {"reaction": "[Cu(iPr-amd)]2(g) → 2 Cu(s) + 15/2 C(s) + 2 N2(g) + 17/2 CH4(g)", "electronic energy, and free energy at 200, 300 and 400 °C with each gas at 1 bar, in eV": {"rev-vdW-DF2": [-4.0, -11.11, -12.42, -13.7], "r²SCAN+rVV10": [-4.18, -11.29, -12.59, -13.87], "optB88-vdW": [-4.13, -11.24, -12.54, -13.82], "RPBE": [-5.37, -12.48, -13.78, -15.06]}, "agreement": "The functionals agree on the sign at 300 °C, where they differ by up to 1.36 eV, or 11% of its mean size."}, "HCHO": {"reaction": "HCHO(g) → 1/2 CO2(g) + 1/2 CH4(g)", "electronic energy, and free energy at 200, 300 and 400 °C with each gas at 1 bar, in eV": {"rev-vdW-DF2": [-1.35, -1.21, -1.19, -1.17], "r²SCAN+rVV10": [-1.45, -1.31, -1.29, -1.28], "optB88-vdW": [-1.33, -1.19, -1.17, -1.15], "RPBE": [-1.36, -1.22, -1.21, -1.19]}, "agreement": "The functionals agree on the sign at 300 °C, where they differ by up to 0.12 eV, or 10% of its mean size."}}, "decomposition_in_the_gas": {"method": "Single points in Gaussian bases in our DFT code, on PBE0-D3(BJ) structures, for the single steps that a search with the learned potential OrbMol-v2 found likeliest. Saddles have transition-state theory's rates, and bonds that break without one a ceiling, from rejoining at every collision. The rates are for 10 Pa of the vapour in 100 Pa of N2, and are forward ones alone, so less is lost where the products rejoin. Surfaces, chains and routes of several steps aren't counted, and can be far faster. Against 5 measured rates of silanes' and aluminium alkyls' eliminations at high pressure, the rates were off by a mean factor of 18.1 in ωB97M-V, 19.8 in PBE0-D3(BJ) and 86.0 in r²SCAN-D4. As free-energy barriers, in ωB97M-V, 8 differences between them of over 0.2 eV (0.68 on average) were 29% off, and 100% had the right sign. So ωB97M-V missed our pass mark (tenfold, with differences under 50% off and 85% right in sign). No transition metal's rate was checked, nor the slowing at low pressure. These rates aren't in the simulation.", "[Cu(iPr-amd)]2": {"fastest_at_400_°C": "Cu(iPr-amd) → CuH + CH3CH(CH3)NC(CH3)NC(CH3)CH3", "doubts": ["These are the rates of the route through single Cu(iPr-amd) alone, and neither the vapour's rate nor a ceiling on it: at 300 °C it's mostly oligomers, which may decompose far faster by themselves."], "log10 of the calculated channels' forward rate per second at 200, 300 and 400 °C": {"ωB97M-V": [-9.6, -4.2, -0.9], "PBE0-D3(BJ)": [-11.1, -5.0, -1.5], "r²SCAN-D4": [-12.3, -6.6, -3.1], "ωB97M(2)": [-13.4, -6.9, -2.8]}, "notes_on_the_results": {"doubts": ["The splitting of Cu2(iPr-amd)2 isn't counted as decomposition. In ωB97M-V, under 0.1% of the formula units in 10 Pa are single Cu(iPr-amd) at 100 °C, and under 0.1% at 400 °C. The total lacks their reactions with each other, and the oligomers' own channels."]}}, "HCHO": {"fastest_at_400_°C": "HCHO → CO + H2", "log10 of the calculated channels' forward rate per second at 200, 300 and 400 °C": {"ωB97M-V": [-27.2, -20.6, -16.0], "PBE0-D3(BJ)": [-26.6, -20.1, -15.5], "r²SCAN-D4": [-25.1, -18.9, -14.5], "ωB97M(2)": [-28.1, -21.3, -16.5], "CCSD(T)": [-27.1, -20.5, -15.9]}}}}, "simulated_growth": {"about": "Simulated every 25 °C. Growth is the metal's atoms a nm² in the last cycle, and counts from 0.15. It's unlimited, as in chemical vapour deposition, if it's over 30 or if a dose of the precursor by itself still deposits over a quarter as much after 200 to 1,900 s of it, on the shared steps, which lack any traps or routes that this cycle's add. That deposit may then still be changing, by tenfold or more. What one reactant deposits otherwise is named at about that share, and etching is a net loss of the metal. Such rates assume an endless supply of gas. Self-limited growth needn't be saturated, since the cycle may clear the residues that stop a reactant by itself. A window is where growth is self-limited, the metal's share of the deposit is within 9 at.% of the film's, the precursor doesn't go on depositing with its residues, and no foreign solid is named. One is named only if it's favoured at the end of every dose (in unlimited growth, of the precursor's), among the elements and the incomplete set of compounds, nearly all binary, that were calculated. The face also has to hold over one atom a nm² of each of its foreign elements, even if only in whole ligands, so a solid may be favoured within a window too. Of several, the one that gains most for each of its atoms is named, though another may be more stable. All four functionals put every checked deposition from a halide, a carbonyl or RuO4 too far uphill, by about half of its enthalpy's mean size, so a lack of growth, or etching, may be false even where they agree.", "doubt": "As the precursor lands, a ligand already lets go of much of its hold on the metal, so its binding includes that, and its first barriers aren't those of the whole molecule. Whether a search finds such a form is partly chance, and can make similar precursors' binding differ by over 2 eV. The precursor's carbon has no sink in the model's main runs, so any that stays shuts the face, and limits the growth by assumption. A lack of deposition by the precursor alone, or a window's upper end, is therefore no sign that it's stable. In the other limit, if its carbon can also become graphite with no barrier, which may be too easy, the precursor alone first goes on depositing at 50 °C in rev-vdW-DF2. Only bare C atoms and chains become graphite, so any other fragments can jam the face, and delay that by over 100 K.", "rev-vdW-DF2": {"outcomes": {"50 to 300 °C": "unlimited growth", "325 to 650 °C": "unlimited growth, with solid C favoured"}, "°C": [100, 150, 200, 250, 300, 350, 400], "Cu in a cycle": [9.7, 73, 250, 1200, 4300, 12000, 21000], "Cu from the precursor alone, with no sink for its carbon": [5.0, 32, 250, 1200, 4300, 12000, 21000], "Cu from the precursor alone, if its residues can form solids, and its carbon graphite, with no barrier": [5.0, 32, 250, 1200, 4300, 12000, 21000], "still_changing_in_the_last_cycle": "50 to 75 °C", "C left in broken ligands by its first dose": [4.0, 13, 1.1, 0.5, 0.12, 0.018, 0.015]}, "r²SCAN+rVV10": {"outcomes": {"50 to 75 °C": "no growth of Cu", "100 to 275 °C": "unlimited growth", "300 to 650 °C": "unlimited growth, with solid C favoured"}, "°C": [100, 150, 200, 250, 300, 350, 400], "Cu in a cycle": [15, 530, 5900, 31000, 110000, 210000, 200000], "Cu from the precursor alone, with no sink for its carbon": [5.7, 550, 5900, 31000, 110000, 210000, 200000], "Cu from the precursor alone, if its residues can form solids, and its carbon graphite, with no barrier": [5.7, 550, 5900, 31000, 110000, 210000, 200000], "C left in broken ligands by its first dose": [11, 10, 10, 10, 4.0, 2.3, 2.2], "at_75_°C_where_the_cycles_give_no_growth": {"left_on_each_nm2": {"CH3O*": 3.8, "CH3CH(CH3)NC(CH3)NC(CH2)CH2*": 0.49, "CH3C(CH2)NC(CH3)NC(CH2)CH2*": 0.14, "H*": 0.13}, "most_limiting_step": "iPr-amd* → CH3CH(CH3)NC(CH3)NC(CH3)CH3* + H*, in the dose and purge of [Cu(iPr-amd)]2. Its barrier on the bare face is 1.08 eV. Made ten times faster both ways, it raises the growth a few cycles later from 0.14 to 0.41, the most of 10 tried that pile up no residue. Over the last 20 of 200 more cycles the mean growth is 0.23 with that haste, and 0.14 without."}}, "optB88-vdW": {"outcomes": {"50 to 350 °C": "unlimited growth", "375 to 650 °C": "unlimited growth, with solid C favoured"}, "°C": [100, 150, 200, 250, 300, 350, 400], "Cu in a cycle": [11, 120, 440, 2200, 8400, 24000, 55000], "Cu from the precursor alone, with no sink for its carbon": [11, 61, 430, 2200, 8400, 24000, 55000], "Cu from the precursor alone, if its residues can form solids, and its carbon graphite, with no barrier": [11, 61, 430, 2200, 8400, 24000, 55000], "C left in broken ligands by its first dose": [2.7, 9.6, 1.2, 0.52, 0.43, 0.065, 0.022]}, "RPBE": {"outcomes": {"50 to 300 °C": "no growth of Cu", "325 to 625 °C": "no growth of Cu, with solid C favoured", "650 °C": "unlimited growth, with solid C favoured"}, "°C": [100, 150, 200, 250, 300, 350, 400], "Cu in a cycle": [0, 0, 0, 0, 0, 0, 0], "Cu from the precursor alone, with no sink for its carbon": [0, 0, 0, 0, 0, 0, 0], "Cu from the precursor alone, if its residues can form solids, and its carbon graphite, with no barrier": [0, 0, 0, 0, 0, 0, 0], "C left in broken ligands by its first dose": [0, 0, 0, 0, 0.013, 0.092, 0.44], "at_400_°C_where_the_cycles_give_no_growth": {"left_on_each_nm2": {"Cu(CH3CH(CH3)NC(CH3)NC(CH3)CH3)*": 0.64}, "most_limiting_step": "The face is still slowly filling with C and N, of which the doses remove less than they bring."}}, "rev-vdW-DF2, if every adsorbate crowds every other": {"50 to 325 °C": "unlimited growth", "350 to 650 °C": "unlimited growth, with solid C favoured"}}, "one_simulated_cycle": {"about": "Cycle 100 of rev-vdW-DF2's simulation at 50 °C, on each nm². Only the largest amounts are given.", "doses": [{"dose": "[Cu(iPr-amd)]2", "gases_given_off_less_taken_up": {"[Cu(iPr-amd)]2(g)": -0.38, "CH3CH(CH3)NC(CH3)NC(CH3)CH3(g)": 0.31, "HiPr-amd(g)": 0.3, "HCHO(g)": 0.0069}, "left_after_its_purge": {"CH3O*": 3.3, "Cu(CH3CH(CH3)NC(CH3)NC(CH3)CH3)*": 0.26, "iPr-amd*": 0.17}}, {"dose": "HCHO", "gases_given_off_less_taken_up": {"HiPr-amd(g)": 0.08, "CH3CH(CH3)NC(CH3)NC(CH3)CH3(g)": 0.068, "HCHO(g)": -0.011}, "left_after_its_purge": {"CH3O*": 3.3, "Cu(CH3CH(CH3)NC(CH3)NC(CH3)CH3)*": 0.26}}], "atoms_still_piling_up_in_each_cycle": {"H": 0.032, "C": 0.014}}, "simulated_window_up_to_400_°C": {"rev-vdW-DF2": "none", "r²SCAN+rVV10": "none", "optB88-vdW": "none", "RPBE": "none", "agreement": "No functional has one.", "rev-vdW-DF2, if every adsorbate crowds every other": "none"}}